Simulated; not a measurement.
{"formula": "Ti3Pd2Al2", "space_group": "R-3m", "property": "orbital make-up of the electronic states", "method": {"name": "r²SCAN, with Löwdin's projections of the states", "program": "our DFT code", "known_error": "In our tests on 61 crystals, our DFT code and VASP agreed within 0.05 eV on a centre and 1 point on a share nine times in ten, but another choice of orbitals often changes a share by 10 to 60% of itself, and typically moves a centre by 0.1 eV, or by 0.3 for an early metal's d and 0.7 for a metal's p."}, "notes": ["Our DFT code projects the states on free atoms' orbitals, made orthogonal by Löwdin's method, and our own script averages over energy, so counts and shares are approximate.", "A shell's centre is the mean energy of the middle 80% of its filled states, over all its element's atoms, and its marks are the means around their 10% and 90% points. Its count includes its share of the bonds, so a formally empty shell has one too.", "Energies are from the Fermi level, and states are counted down to −12 eV, or −17 for Ti 3d and Al 3p. A shell may have gaps between its marks, so its centre is a mean and needn't be a level. Weight in a distant band can pull a mark far out, and the centre too.", "Densities of states are of both spins, and are converged to about 5%, except beside narrow peaks and in dips. Those at the Fermi level are averaged over about 0.1 eV, so beside a steep edge they take in its tail.", "The rest of the states lies in shells that aren't named, such as most elements' outer s, or in no orbital, as between the atoms. Most metals' empty p shells aren't projected on, so their neighbours' counts and shares take in part of that weight.", "The remaining notes are on the crystal's structure and ground state.", "r²SCAN can give a metal moments that are too large, or that the real one lacks, and can choose the wrong order."], "values": {"filled_shells": {"Ti 3d": {"electrons_per_atom": 2.9, "centre_eV": -1.9, "lower_mark_eV": -4.7, "upper_mark_eV": -0.4}, "Pd 4d": {"electrons_per_atom": 9.2, "centre_eV": -4.15, "lower_mark_eV": -5.3, "upper_mark_eV": -2.6}, "Al 3p": {"electrons_per_atom": 2.5, "centre_eV": -3.13, "lower_mark_eV": -5.8, "upper_mark_eV": -0.9}}, "states_at_the_fermi_level_per_eV_per_atom": 0.33, "mean_states_per_eV_per_atom_in_ranges_from_the_fermi_level": {"−1.5 to 0 eV": 0.64, "−0.3 to 0 eV": 0.35, "0 to 0.3 eV": 0.56, "0 to 1.5 eV": 0.97}, "shares_at_the_fermi_level_percent": {"Ti 3d": 65, "Al 3p": 12, "Pd 4d": 12, "the rest": 10}, "states_at_the_fermi_level_per_eV_per_atom_of_its_element": {"Ti 3d": 0.51, "Pd 4d": 0.14, "Al 3p": 0.14}}, "structure": {"cell": {"a": 4.432, "c": 19.456}, "sites": [["Ti", "3a", 0, 0, 0], ["Ti", "6c", 0, 0, 0.1436], ["Pd", "6c", 0, 0, 0.2791], ["Al", "6c", 0, 0, 0.4208]], "relaxed_in": "r²SCAN", "starting_structure": "a calculated one from the Alexandria database"}, "ground_state": {"method": "r²SCAN", "program": "our DFT code", "energy_above_hull_meV_per_atom": 32, "magnetic_order": "ferromagnetic"}, "notes_on_the_results": {"notes": ["Within 1.5 eV of the Fermi level the density of states, per eV and atom and averaged over about 0.1 eV, is highest (1.34) at +1.10 eV. Within 1.5 eV of the Fermi level it is lowest (0.30) at −0.05 eV."]}, "run_times": {"this_property": ["Our DFT code, r²SCAN single point with density of states (7 atoms, 10×10×10 k-mesh, 17×17×17 k-mesh for the density of states, spin-polarised): 53 s on 16 vCPUs (Intel Xeon)."]}}